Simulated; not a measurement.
{"formula": "Sc5Co4Ru", "space_group": "P4/mmm", "property": "electric field gradients and quadrupole couplings", "method": {"name": "r²SCAN", "program": "dft", "known_error": "In our tests on 74 crystals, none a known magnet or with a U, 83 quadrupole couplings lay typically 10% from the measured ones, but small ones can be far off, and in four salts with nearly degenerate d orbitals Fe's Mössbauer splittings were mostly 1.6 to 3 times too large."}, "notes": ["The gradients are for atoms at rest. Vzz is the tensor's principal value of largest size. A coupling is the size of eQVzz/h, for the isotope's tabulated quadrupole moment Q (Stone, IAEA, INDC(NDS)-0833, 2021). A site's number counts its element's sites in the structure's order.", "The gradients are those of the magnetic state, whose order, uneven filling of the orbitals or slight distortion can give a site a gradient or an asymmetry that the structure's symmetry forbids. Where it makes a site's atoms differ, the largest is given. An NQR line leaves out the hyperfine field of that order, which would split it.", "The remaining notes are on the crystal's structure and ground state.", "r²SCAN puts the magnetic metals Cr, Fe and Co too low in energy beside many of their compounds, so one that has been made can seem unstable, most of all where that element is among its competing phases.", "r²SCAN can give a metal moments that are too large, or that the real one lacks, and can choose the wrong order."], "caution": "Some of these results are doubtful; see the notes after them.", "values": {"sites": {"Sc1": {"Vzz_1e21_V_per_m2": 1.5, "asymmetry": 0.0, "Vzz_axis": "along c", "isotope": "45Sc", "quadrupole_coupling_size_MHz": 7.95, "highest_NQR_line_MHz": 1.7}, "Sc2": {"Vzz_1e21_V_per_m2": 1.28, "asymmetry": 0.0, "Vzz_axis": "along c", "isotope": "45Sc", "quadrupole_coupling_size_MHz": 6.79, "highest_NQR_line_MHz": 1.45}, "Sc3": {"Vzz_1e21_V_per_m2": 0.27, "asymmetry": 0.0, "Vzz_axis": "along c", "isotope": "45Sc", "quadrupole_coupling_size_MHz": 1.42, "highest_NQR_line_MHz": 0.305}, "Co1": {"Vzz_1e21_V_per_m2": -2.06, "asymmetry": 0.0, "isotope": "59Co", "quadrupole_coupling_size_MHz": 20.9, "highest_NQR_line_MHz": 4.48}, "Co2": {"Vzz_1e21_V_per_m2": -0.87, "asymmetry": 0.0, "isotope": "59Co", "quadrupole_coupling_size_MHz": 8.81, "highest_NQR_line_MHz": 1.89}, "Ru": {"Vzz_1e21_V_per_m2": 2.04, "asymmetry": 0.0, "isotope": "101Ru", "quadrupole_coupling_size_MHz": 22.7, "highest_NQR_line_MHz": 6.82}}}, "structure": {"cell": {"a": 3.176, "c": 15.552}, "sites": [["Sc", "1a", 0, 0, 0], ["Sc", "2g", 0, 0, 0.199], ["Sc", "2g", 0, 0, 0.3988], ["Co", "2h", 0.5, 0.5, 0.0985], ["Co", "2h", 0.5, 0.5, 0.2955], ["Ru", "1d", 0.5, 0.5, 0.5]], "relaxed_in": "r²SCAN", "starting_structure": "a calculated one from the Alexandria database"}, "ground_state": {"method": "r²SCAN", "program": "dft", "energy_above_hull_meV_per_atom": 3, "magnetic_order": "antiferromagnetic"}, "notes_on_the_results": {"notes": ["At Co1, Co2 and Ru, a coarser mesh of k-points may change the gradient by up to a quarter, or by 0.04 × 10²¹ V/m² where it is small."]}, "run_times": {"this_property": ["r²SCAN single point with electric field gradients, 2 runs (10 atoms, spin-polarised): 98 s (1,176 k-points) and 3.7 min (2,592 k-points) on 16 vCPUs (AMD EPYC)."]}}